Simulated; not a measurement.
{"formula": "Ba4Pd3Au", "space_group": "Pmm2", "property": "plasma frequency and Fermi velocity", "method": {"name": "r²SCAN", "program": "The DFT code and BoltzTraP2 26.3.1", "known_error": "In our tests on 28 metals, its plasma frequencies missed the measured ones by 13% in the median and were mostly too high, most of all in the magnets Fe and FeSn, at 1.7 and 2.6 times the measured."}, "notes": ["BoltzTraP2 interpolated the bands from 392 irreducible k-points. The sums over the Fermi surface are at 300 K, without spin–orbit coupling. The plasma frequency is Drude's, unscreened. All electrons are taken to have one mean free path λ, which isn't calculated. Correlations that make electrons heavier are left out."], "structure": {"cell": {"a": 4.433, "b": 4.766, "c": 11.913}, "sites": [["Ba", "1a", 0, 0, 0], ["Ba", "1b", 0, 0.5, 0.2825], ["Ba", "1c", 0.5, 0, 0.5047], ["Ba", "1d", 0.5, 0.5, 0.7692], ["Pd", "1a", 0, 0, 0.7109], ["Pd", "1b", 0, 0.5, 0.5658], ["Pd", "1c", 0.5, 0, 0.2086], ["Au", "1d", 0.5, 0.5, 0.0675]], "relaxed_in": "r²SCAN", "starting_structure": "a calculated one from the Alexandria database"}, "values": {"plasma_frequency_eV": 2.79, "rms_fermi_velocity_1e5_m_per_s": 4.68, "resistivity_times_mean_free_path_1e-16_ohm_m2": 32.3, "lowest_plasma_frequency_eV": 2.56, "highest_plasma_frequency_eV": 2.98, "resistivity_times_mean_free_path_along_best_axis_1e-16_ohm_m2": 30.1, "resistivity_times_mean_free_path_along_worst_axis_1e-16_ohm_m2": 34.3}, "ground_state": {"method": "r²SCAN", "program": "dft", "energy_above_hull_meV_per_atom": 3, "magnetic_order": "none"}, "notes_on_the_results": {"notes": ["The plasma frequency is 2.98 eV along b, 2.82 along a and 2.56 along c, with a root mean square of 2.79. On their own k-mesh, these sums have 0.43 states per eV and atom at the Fermi level.", "The resistivity times λ is 30.1 × 10⁻¹⁶ Ω m² along b, 32.7 along c and 34.3 along a, with a harmonic mean of 32.3."]}, "run_times": {"this_property": ["r²SCAN single point with band energies (8 atoms, 192 k-points, bands at 64 k-points): 37 s on 4 vCPUs (AMD EPYC).", "r²SCAN single point with band energies, 4 runs (8 atoms, 192 k-points): from 14 s (bands at 150 k-points) to 29 s (bands at 320 k-points) on 16 vCPUs (AMD EPYC), summing to 89 s.", "BoltzTraP2, band interpolation and Boltzmann transport, 3 runs (8 atoms): from 3 s (6 bands, 150 irreducible k-points) to 5 s (5 bands, 64 irreducible k-points) on 4 vCPUs (Intel Xeon), summing to 12 s.", "Together these used 27 vCPU-minutes."]}}